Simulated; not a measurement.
{"conductor": "RuAl (CsCl type)", "space_group": "Pm-3m (221)", "shape": "a free-standing (100) film with both faces ending in Al", "atoms_in_the_bare_cut's_repeat": "Al3Ru2", "cover_on_the_upper_face": "O", "nominal_thickness_nm_at_r²SCAN's_lattice": 0.75, "series": ["The (100) films of RuAl (CsCl type) with both faces ending in Al, with O on the upper face", "Covers on the 0.75 nm (100) film of RuAl (CsCl type) with both faces ending in Al"], "about": "The ballistic conductance counts the channels that are open along the current, with the atoms at rest. It's the most that this perfect periodic structure could pass, with ideal contacts, and isn't a resistivity: a real line conducts far less once it's longer than a mean free path, and roughness can scatter its surface's states most.", "method": "Plane-wave PAW DFT in VASP, in r²SCAN, PBEsol and RPBE, at 450 eV, with the datasets O, Al and Ru_pv, about 13 Å of vacuum and no dipole correction. The structure is r²SCAN's, and in PBEsol and RPBE it's scaled evenly to that method's own bulk volume, without being relaxed again. The self-consistent run, which gives the work function, has a Gaussian smearing of 0.06 eV, and k-points that span 60 Å or more. In its fixed potential we took the bands and their slopes at 980 k-points in r²SCAN, on a mesh that is 3 times as fine near the Fermi level. Our own script then continued each level linearly across its cell of that mesh, found the chemical potential at 300 K, and averaged the number of open channels over the electrons' energies. The bulk's values are calculated likewise, along the same direction. The nominal thickness is that of a layer that holds the conductor's atoms at the bulk's mean volume for an atom. The adsorption energy is over the bare film and half of a molecule of O2, at 0 K and with no zero-point energy, so a negative one binds. 1 fΩ m² is 10⁻¹⁵ Ω m², and one quantum is 77.5 µS.", "structure_found_by": "It's a flat cut through the crystal. It keeps r²SCAN's bulk lattice along its plane, in the shortest repeat. PBEsol relaxed all its atoms, both as cut and from a shaken start with no symmetry. The shaken one ended no lower, to within 4 meV, so r²SCAN then relaxed the other. Longer repeats and other packings weren't searched, so it needn't be the lowest form, and a real film might reconstruct or break up. One O atom in each 2 of those repeats was then set on the upper face at 6 places in turn, and the whole film was shaken and relaxed in PBEsol. Those ended up to 0.00 eV apart, and r²SCAN relaxed the lowest, in any symmetry that it nearly had and that cost it no energy. Other coverages, other orders and starts beneath the face weren't tried. The cover has one atom in every 2 repeats of the bare film, or 5.6 per nm². It's perfectly ordered, so it changes the bands but scatters nothing. Its atoms lie 4.2 Å apart, in rows that are 4.2 Å apart and run at 45° to [010] and 0° to [011]. r²SCAN's relaxation has 0.1 eV of smearing, and k-points that span 40 Å or more. With those it also tried a start with parallel moments and one with mixed signs. No moment of 0.1 μB stayed that lowers the cell by 3 meV, so the final runs start with no spin.", "tests": "Our sums gave free electrons' exact conductance within 1% in one, two and three dimensions, but they can miscount at a node or a small gap, usually upwards, unless the mesh there is very fine. Several metals' bulk conductances are within about 1% of those that a second code, our DFT code, gave by another method, and CoSi's and CuAl2's within 3%. A finer mesh moved most tested bulks' by at most about 1%. In seven films, of Cu, Ru, Mo, NiAl, MoP, CoSi and NbAs, a cutoff of 600 eV, 5 Å more vacuum, denser k-points or a finer mesh for the bands moved r²SCAN's conductance by at most 1.1%, its excess energy by 0.4% and its work function by 0.03 eV (0.7%). ", "lab_check": "The conductance hasn't been checked against measurements. The work functions missed our check, on 24 clean faces of ten elements, in films of 1.5 nm or more, against Derry, Kern and Worth's recommended values (as arXiv:1902.07811 quotes them). On average r²SCAN's were 0.28 eV (5.9%) off, PBEsol's 0.20 eV (4.2%) and RPBE's 0.41 eV (8.7%), mostly too low, where our mark was 5%. Their changes between faces were 38 to 43% off, against a mark of 35%, though about 89% had the right sign.", "results": {"r²SCAN": {"ballistic_conductance_along": {"[010]": {"in_quanta_of_2e2_over_h_per_nm_of_width": 5.31, "per_area_of_the_cross_section_per_fOhm_m2": 0.551, "the_bulk's_per_fOhm_m2": 1.27, "over_the_bulk's": 0.435, "over_the_bare_film's": 1.11, "quanta_with_the_chemical_potential_shifted_by_eV": {"-0.2": 5.47, "-0.1": 5.67, "+0.1": 4.64, "+0.2": 3.99}, "conductivity_over_the_bulk's_if_all_states_had_one_lifetime": 0.347}, "[011]": {"in_quanta_of_2e2_over_h_per_nm_of_width": 5.35, "per_area_of_the_cross_section_per_fOhm_m2": 0.556, "the_bulk's_per_fOhm_m2": 1.36, "over_the_bulk's": 0.408, "over_the_bare_film's": 1.16, "quanta_with_the_chemical_potential_shifted_by_eV": {"-0.2": 5.89, "-0.1": 5.81, "+0.1": 4.72, "+0.2": 4.15}, "conductivity_over_the_bulk's_if_all_states_had_one_lifetime": 0.345}}, "density_of_states_at_the_chemical_potential_per_eV_and_atom_of_the_conductor": 0.396, "the_bulk's_density_of_states": 0.773, "mean_of_the_two_faces'_work_functions_eV": 3.88, "adsorption_energy_eV_per_atom": -3.15}, "PBEsol": {"lengths_scaled_by": 0.9978, "ballistic_conductance_along": {"[010]": {"in_quanta_of_2e2_over_h_per_nm_of_width": 5.45, "per_area_of_the_cross_section_per_fOhm_m2": 0.568, "the_bulk's_per_fOhm_m2": 1.28, "over_the_bulk's": 0.443, "over_the_bare_film's": 1.11, "quanta_with_the_chemical_potential_shifted_by_eV": {"-0.2": 5.65, "-0.1": 5.89, "+0.1": 4.66, "+0.2": 3.83}, "conductivity_over_the_bulk's_if_all_states_had_one_lifetime": 0.32}, "[011]": {"in_quanta_of_2e2_over_h_per_nm_of_width": 5.57, "per_area_of_the_cross_section_per_fOhm_m2": 0.58, "the_bulk's_per_fOhm_m2": 1.37, "over_the_bulk's": 0.423, "over_the_bare_film's": 1.19, "quanta_with_the_chemical_potential_shifted_by_eV": {"-0.2": 6.13, "-0.1": 6.12, "+0.1": 4.86, "+0.2": 4.07}, "conductivity_over_the_bulk's_if_all_states_had_one_lifetime": 0.317}}, "density_of_states_at_the_chemical_potential_per_eV_and_atom_of_the_conductor": 0.519, "the_bulk's_density_of_states": 0.794, "mean_of_the_two_faces'_work_functions_eV": 3.93, "adsorption_energy_eV_per_atom": -3.12}, "RPBE": {"lengths_scaled_by": 1.0125, "ballistic_conductance_along": {"[010]": {"in_quanta_of_2e2_over_h_per_nm_of_width": 5.32, "per_area_of_the_cross_section_per_fOhm_m2": 0.545, "the_bulk's_per_fOhm_m2": 1.24, "over_the_bulk's": 0.44, "over_the_bare_film's": 1.11, "quanta_with_the_chemical_potential_shifted_by_eV": {"-0.2": 5.47, "-0.1": 5.64, "+0.1": 4.51, "+0.2": 3.69}, "conductivity_over_the_bulk's_if_all_states_had_one_lifetime": 0.325}, "[011]": {"in_quanta_of_2e2_over_h_per_nm_of_width": 5.41, "per_area_of_the_cross_section_per_fOhm_m2": 0.556, "the_bulk's_per_fOhm_m2": 1.33, "over_the_bulk's": 0.419, "over_the_bare_film's": 1.19, "quanta_with_the_chemical_potential_shifted_by_eV": {"-0.2": 5.93, "-0.1": 5.85, "+0.1": 4.69, "+0.2": 3.91}, "conductivity_over_the_bulk's_if_all_states_had_one_lifetime": 0.321}}, "density_of_states_at_the_chemical_potential_per_eV_and_atom_of_the_conductor": 0.528, "the_bulk's_density_of_states": 0.855, "mean_of_the_two_faces'_work_functions_eV": 3.81, "adsorption_energy_eV_per_atom": -2.74}}, "agreement_on_the_conductance_per_area": {"[010]": {"range_across_methods_as_percent_of_their_mean": 4, "it_is": "below the bulk's in every method"}, "[011]": {"range_across_methods_as_percent_of_their_mean": 4, "it_is": "below the bulk's in every method"}}, "inside_the_film": {"about": "In r²SCAN. The shares of the conductance along [010] weigh each state by its projections on the atoms' spheres, which favour d orbitals.", "layers": 5, "spacings_of_the_top_layers_in_the_bulk_and_here_A": [[1.492, 1.403], [1.492, 1.488], [1.492, 1.542]], "the_cover": {"atoms_per_nm2": 5.6, "height_over_the_conductor's_highest_atom_A": 0.88, "bonds_within_1.25_times_its_shortest_A": {"Al": [1.83, 1.83]}, "percent_of_the_conductance": 4.5}, "percent_of_the_conductance_by_layer_from_the_top": [["Al2", 2.3], ["Ru2", 54.4], ["Al2", 1.3], ["Ru2", 35.3], ["Al2", 2.2]]}, "structure_in_r²SCAN": {"repeat_A": [[2.983, 2.983, 0.0], [-2.983, 2.983, 0.0]], "currents'_directions": {"[010]": [1.0, 0.0, 0.0], "[011]": [0.707, 0.707, 0.0]}, "atoms_A": [["Al", 1.496, 1.487, 7.665], ["Ru", 2.988, 2.976, 8.912], ["Al", 1.48, 1.494, 10.446], ["Ru", 2.988, 2.957, 11.882], ["Al", 1.403, 1.433, 13.338], ["Al", 1.496, 4.47, 7.665], ["Ru", 2.988, 5.965, 8.897], ["Al", 1.513, 4.477, 10.446], ["Ru", 2.988, 6.004, 11.987], ["Al", 1.589, 4.416, 13.338], ["O", 0.005, 0.642, 14.214]]}, "run_times": ["r²SCAN relaxation of a bulk crystal, in VASP, 3 runs (1 to 2 atoms): 12 to 28 s each on 16 vCPUs (AMD EPYC).", "r²SCAN bands of a bulk crystal, in VASP (2 atoms): 431 s on 16 vCPUs (Intel Xeon).", "PBEsol relaxation of a bulk crystal, in VASP, 4 runs (1 to 2 atoms): 6 to 12 s each on 16 vCPUs (AMD EPYC, Intel Xeon).", "PBEsol bands of a bulk crystal, in VASP (2 atoms): 132 s on 16 vCPUs (Intel Xeon).", "RPBE relaxation of a bulk crystal, in VASP, 4 runs (1 to 2 atoms): 6 to 16 s each on 16 vCPUs (AMD EPYC).", "RPBE bands of a bulk crystal, in VASP (2 atoms): 176 s on 16 vCPUs (Intel Xeon).", "PBEsol relaxation of a film, in VASP, 9 runs (5 to 11 atoms): 54 to 677 s each on 16 vCPUs (AMD EPYC, Intel Xeon).", "r²SCAN relaxation of a film, in VASP, 2 runs (5 to 11 atoms): 105 to 591 s each on 16 vCPUs (AMD EPYC).", "r²SCAN single point of a film, in VASP, 5 runs (5 to 11 atoms): 89 to 536 s each on 16 vCPUs (AMD EPYC).", "r²SCAN bands of a film, in VASP, 2 runs (5 to 11 atoms): 2,042 to 5,371 s each on 16 vCPUs (AMD EPYC).", "r²SCAN single point of a bulk crystal, in VASP, 2 runs (1 to 2 atoms): 20 to 62 s each on 16 vCPUs (AMD EPYC, Intel Xeon).", "PBEsol bands of a film, in VASP, 2 runs (5 to 11 atoms): 581 to 1,835 s each on 16 vCPUs (AMD EPYC).", "PBEsol single point of a bulk crystal, in VASP, 2 runs (1 to 2 atoms): 5 to 20 s each on 16 vCPUs (AMD EPYC).", "RPBE bands of a film, in VASP, 2 runs (5 to 11 atoms): 441 to 2,875 s each on 16 vCPUs (AMD EPYC).", "RPBE single point of a bulk crystal, in VASP, 2 runs (1 to 2 atoms): 37 to 64 s each on 16 vCPUs (AMD EPYC).", "PBEsol relaxation of a film, in VASP, which ended unfinished, 2 runs (11 atoms): 1,306 to 1,352 s each on 16 vCPUs (AMD EPYC, Intel Xeon).", "r²SCAN relaxation of a molecule, in VASP, 2 runs (2 atoms): 24 to 63 s each on 16 vCPUs (AMD EPYC).", "r²SCAN single point of a molecule, in VASP (2 atoms): 34 s on 16 vCPUs (AMD EPYC).", "PBEsol single point of a film, in VASP (5 atoms): 39 s on 16 vCPUs (Intel Xeon).", "PBEsol relaxation of a molecule, in VASP, 2 runs (2 atoms): 14 to 30 s each on 16 vCPUs (AMD EPYC).", "PBEsol single point of a molecule, in VASP (2 atoms): 14 s on 16 vCPUs (AMD EPYC).", "RPBE single point of a film, in VASP (5 atoms): 58 s on 16 vCPUs (AMD EPYC).", "RPBE relaxation of a molecule, in VASP, 2 runs (2 atoms): 17 to 28 s each on 16 vCPUs (AMD EPYC).", "RPBE single point of a molecule, in VASP (2 atoms): 13 s on 16 vCPUs (AMD EPYC)."]}